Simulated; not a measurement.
{"series": "AlI3* → AlI2* + I* on θ-CuAl₂(001)", "what_changes": "the layer that covers the face", "about": "These values are gathered from the members' own records, and the series may have further members that aren't given here. A pair of members is compared in the methods that have both. The methods disagree on it if two put it in opposite orders, each by more than any stated margin, and it's otherwise too close to tell if one is within that margin. Signs are counted likewise. A percentage is null where the mean size is within the margin. Agreement between methods doesn't show that they're right.", "quantities": [{"quantity": "the top above the free molecule, in eV", "methods_and_checks": ["Plane-wave PAW DFT. rev-vdW-DF2 made the structures and vibrations, from starts that learned potentials proposed, and r²SCAN+rVV10, optB88-vdW and RPBE are single points on those structures. optB88-vdW is close kin to rev-vdW-DF2, so their agreement shows little. RPBE has no dispersion, so it binds large fragments too weakly, to the slab and to each other. A star marks what is adsorbed. Energies are electronic, with no zero-point energy unless they say so. PET-MAD ran with D3 dispersion. A covered cell keeps its whole layer, and no barrier to getting through that is counted. Against 15 barriers of small molecules on Ru, Rh, Ir and NiAl, derived from measurements (three are those of functionals that match molecular beams, one of them RPBE), the mean absolute error was 0.41 eV (46% of the mean size) in rev-vdW-DF2, 0.50 (55%) in r²SCAN+rVV10, 0.35 (39%) in optB88-vdW and 0.16 (18%) in RPBE. On average rev-vdW-DF2 put the 7 from the gas 0.56 eV (77%) too low, the 5 splittings on the surface 0.29 eV (31%) too low and the 3 recombinations 0.28 eV (22%) too high. In rev-vdW-DF2, 29 differences between them of over 0.2 eV (0.87 on average) were 58% off, and 86% had the right sign. So rev-vdW-DF2 missed our pass mark (0.2 eV and 25%, with differences under 50% off and 85% right in sign). RPBE met it. Trends between faces are barely tested. No measured case had a halogen, a precursor or a large ligand, or was on Mo or a silicide. That check is of clean faces. Among spectators only two values were checked, water's binding among O on Ru and CO's barrier to burning among O on Rh (with 0.44 of a layer, against the measured 0.5), and the mean absolute error was 0.18 eV (20% of the mean size) in rev-vdW-DF2, 0.33 (37%) in r²SCAN+rVV10, 0.18 (21%) in optB88-vdW and 0.27 (30%) in RPBE. These are too few for a pass."], "members": [{"member": "none", "note": "In DFT a rough band between a minimum of the reactants and one of the products showed no saddle above both, so the top is the highest minimum on it.", "rev-vdW-DF2": -2.08, "r²SCAN+rVV10": -1.95, "optB88-vdW": -2.14, "RPBE": -1.04}, {"member": "iPr-amd*, 2 in the cell, or 1.1 a nm² (iPr-amd is N,N'-diisopropylacetamidinate, C8H17N2)", "note": "Its own record lists doubts. ", "rev-vdW-DF2": -2.17, "r²SCAN+rVV10": -2.1, "optB88-vdW": -2.36, "RPBE": -0.67}, {"member": "Me-amd*, 4 in the cell, or 2.2 a nm² (Me-amd is N,N'-dimethylacetamidinate, C4H9N2)", "note": "Its own record lists doubts. ", "rev-vdW-DF2": -2.13, "r²SCAN+rVV10": -2.21, "optB88-vdW": -2.33, "RPBE": -0.02}, {"member": "acac*, 4 in the cell, or 2.2 a nm² (acac is acetylacetonate, C5H7O2)", "note": "Its own record lists doubts. ", "rev-vdW-DF2": -1.17, "r²SCAN+rVV10": -1.13, "optB88-vdW": -1.34, "RPBE": 0.56}, {"member": "dmap*, 4 in the cell, or 2.2 a nm² (dmap is 1-dimethylamino-2-propoxide, C5H12NO)", "note": "Its own record lists doubts.", "rev-vdW-DF2": -1.92, "r²SCAN+rVV10": -2.04, "optB88-vdW": -2.12, "RPBE": -0.08}, {"member": "hfac*, 4 in the cell, or 2.2 a nm² (hfac is hexafluoroacetylacetonate, C5HO2F6)", "note": "Its own record lists doubts. ", "r²SCAN+rVV10": -0.73, "optB88-vdW": -0.85, "RPBE": 1.45}, {"member": "(Cp)*, 7 in the cell, or 3.8 a nm² (Cp is cyclopentadienyl, C5H5)", "note": "On the lowest proposed path DFT found no saddle, and its products relaxed straight back to the reactants. The path may rise further, so the barrier is a lower bound for it. Its own record lists doubts.", "rev-vdW-DF2": 0.31, "r²SCAN+rVV10": 0.4, "optB88-vdW": 0.19, "RPBE": 2.05}, {"member": "Cl*, 12 in the cell, or 8.2 a nm²", "note": "Its own record lists doubts. ", "rev-vdW-DF2": -0.11, "r²SCAN+rVV10": 0.09, "optB88-vdW": -0.29, "RPBE": 1.36}, {"member": "Al*, 23 in the cell, or 15.7 a nm²", "note": "Its own record lists doubts.", "rev-vdW-DF2": -1.83, "r²SCAN+rVV10": -1.94, "optB88-vdW": -1.86, "RPBE": -0.91}, {"member": "Cu*, 32 in the cell, or 21.9 a nm²", "note": "In DFT a rough band between a minimum of the reactants and one of the products showed no saddle above both, so the top is the highest minimum on it. Its own record lists doubts. ", "r²SCAN+rVV10": -3.9, "optB88-vdW": -2.24, "RPBE": -0.68}]}]}